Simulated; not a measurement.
{"material": "amorphous Sn₅₃In₄₇ oxide", "family": "amorphous oxide semiconductors", "design": {"base": "Sn", "second": "In", "second_percent": 47, "third": null, "third_percent": 0, "fourth": null, "fourth_percent": 0}, "nominal_atomic_percent": {"In": 17.0, "O": 63.83, "Sn": 19.17}, "method": "The learned potential PET-MAD-S 1.6 cooled 6 melts of about 100 atoms (starting temperature 3300 to 3800 K) at 73 to 230 K/ps, with its pressure corrected to DFT's, to 45% of their starting temperature, and then to 300 K in a few ps. r²SCAN+rVV10 then relaxed each glass's atoms and volume at 0 K. Springs kept the hot anions from pairing. So fast a quench leaves more disorder than a real glass has, and the composition may really crystallise or unmix. VASP then calculated the cells in r²SCAN+rVV10 at one k-point, without spin. A cell counts as relaxed if no force is over 0.15 eV/Å. A learned potential proposes how the ions follow a strain or a field, and directions in which it slides are pinned. That can leave one cell's modulus a fifth too high. The moduli are Voigt's averages, an upper bound. Neighbours are counted within 1.32 times the cation's usual distance to its three nearest anions, and their means are over the cations. The mean bond length averages each kind of bond's median. The formation energy is from the elements' crystals and molecules, whose runs had their own cutoff and k-meshes, with no correction. The electrons' responses are plain r²SCAN's. ε∞ is from our DFT code, by perturbation theory on a 3×3×3 mesh, with the cells as VASP had relaxed them. The ions' part of κ is VASP's, with Born charges from a finite field at one k-point. The spectrum is VASP's, of independent electrons on a 3×3×3 mesh, with the empty bands raised by HSE06's shift. Tauc's line is fitted where α is 30,000 to 200,000 per cm, and no gap is given where it ends well below the cells' lowest transitions. The index is at 633 nm, from our DFT code's ε∞, with that spectrum's dispersion.", "check_against_measurements": {"summary": "Against measurements on dense films and bulk glasses of oxides and oxynitrides, this method's mean error, and its root-mean-square error in a change, were: density 1% low and 5% (45 cases); Young's modulus 18% low and 21% (29 cases); index 1% high and 3% (34 cases); dielectric constant κ 3% low and 37% (76 cases); Tauc gap 13% low and 23% (31 cases, and 1 with no value). Over amorphous materials of all sorts, they were 1% high and 2% for 50 bond lengths, and 1% high and 13% for 53 coordination numbers. No formation energy or thermal conductivity was compared. Those cases had ε∞ from VASP's finite field at one k-point, so the index and κ with our DFT code's ε∞ haven't been compared with measurements.", "properties": {"density": {"bar": "met", "least_change_taken_as_resolved": "12%"}, "Young's modulus": {"bar": "missed, with an error in a change of 21% (23% among films), against a bar of 11% and 64% for predicting no change", "least_change_taken_as_resolved": "26%"}, "refractive index": {"bar": "missed, with an error in a change of 4.1% among films, against a bar of 3.5% and 19% for predicting no change", "least_change_taken_as_resolved": "7%"}, "dielectric constant κ": {"bar": "missed, with an error in a change of 37% (45% among films), against a bar of 15% and 90% for predicting no change", "least_change_taken_as_resolved": "57%"}, "mean bond length": {"bar": "missed, with an error in a change of 2.7% among films, against a bar of 2% and 22% for predicting no change", "least_change_taken_as_resolved": "4%"}, "mean coordination number": {"bar": "missed, with an error in a change of 13% (15% among films), against a bar of 10% and 69% for predicting no change", "least_change_taken_as_resolved": "17%"}}}, "density_g_per_cm3": {"mean": 6.723, "standard_error": 0.051, "cells": 6}, "youngs_modulus_gpa": {"mean": 125.377, "standard_error": 4.74, "cells": 6}, "refractive_index": {"mean": 2.166, "standard_error": 0.019, "cells": 4}, "static_dielectric_constant": {"mean": 15.026, "standard_error": 0.456, "cells": 4}, "mean_coordination": {"mean": 5.866, "standard_error": 0.041, "cells": 6}, "mean_bond_length_angstrom": {"mean": 2.112, "standard_error": 0.004, "cells": 6}, "formation_energy_ev_per_atom": {"mean": -1.778, "standard_error": 0.003, "cells": 6}, "reuss_lower_bound_on_youngs_modulus_gpa": 117.463, "neighbours": {"In": {"O": {"number": 5.873, "median_distance_angstrom": 2.165}}, "O": {"In": {"number": 1.572, "median_distance_angstrom": 2.165}, "Sn": {"number": 1.753, "median_distance_angstrom": 2.064}}, "Sn": {"O": {"number": 5.86, "median_distance_angstrom": 2.064}}}, "notes_on_the_results": {"remarks": ["1 of the 6 melts showed Bragg peaks at first, and ended amorphous only when cooled again, faster.", "HSE06's highest filled and lowest empty levels at Γ, which may be a defect's, lie 2.14, 2.22, 1.91, 2.23 eV apart in the cells. It puts the six levels on each side of the gap 1.10 eV further apart, on average, than r²SCAN does.", "No Tauc gap is given, since the fitted line ends below the cells' lowest transitions.", "The cells' own indices are 2.146, 2.155, 2.222, 2.140, and those cells' mean density is 6.743 g/cm³.", "These cells' mean spectrum absorbs at the index's wavelength (α is about 2,000 cm⁻¹), so that figure is the real part."]}, "run_times": ["melt and quench on the learned potential PET-MAD-S 1.6, 3 runs (97 atoms): 3,631 to 4,503 s each on 16 vCPUs (AMD EPYC, Intel Xeon).", "r²SCAN response to a field in our DFT code, 4 runs (97 to 102 atoms): 26 to 31 s each on one H100."]}